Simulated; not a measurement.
{"formula": "La5Zn2Te", "space_group": "I4/mcm", "property": "magnetic moments under pressure", "method": {"name": "r²SCAN, from cells of slightly less and more volume with the shape and atoms relaxed, at 0 K", "program": "dft", "known_error": "In our tests of r²SCAN on three strongly magnetic metals, the net moment's fall with pressure was within 12% of the measured one in two of them, but three times too small in YFe₂, and in 29 crystals whose d ln m/d ln V was 1 or more, another meta-GGA found no magnetic order in half, and typically differed by a factor of two in the rest."}, "notes": ["The values leave out spin–orbit coupling."], "caution": "Some of these results are doubtful; see the notes after them.", "values": {"log_moment_slope_with_log_volume": null, "hydrostatic_bulk_modulus_GPa": 39.6}, "structure": {"cell": {"a": 8.725, "c": 12.926}, "sites": [["La", "4c", 0, 0, 0], ["La", "16l", 0.1526, 0.6526, 0.143], ["Zn", "8h", 0.3553, 0.8553, 0], ["Te", "4a", 0, 0, 0.25]], "relaxed_in": "r²SCAN", "starting_structure": "a calculated one from the Alexandria database"}, "ground_state": {"method": "r²SCAN", "program": "dft", "energy_above_hull_meV_per_atom": 43, "magnetic_order": "ferromagnetic", "kind_of_order_is_decided_in_this_method": false}, "notes_on_the_results": {"notes": ["With 2% less and more volume (steps of 0.02 in ln V), and the shape and atoms relaxed, in the same magnetic order, the pressure changes by +0.82 and −0.77 GPa, which is a bulk modulus of 39.6 GPa. Each 1% of volume changes a by 0.33% and c by 0.34%.", "The integral of the spin density's size, which is 0.11 μB per atom, changes by −18.22% when squeezed and by +5.43% when stretched. Those make no single slope, as where the spin state changes. The squeezed side alone gives a d ln m/d ln V of 9.11 and the stretched side 2.71, and neither counts as a result.", "The remaining notes are on the crystal's structure and ground state.", "The magnetic order is undecided, since the lowest states are too close to rank with confidence. DFT often gives a metal weak moments that the real one lacks, so this one's may not be real."]}, "run_times": {"this_property": ["r²SCAN relaxation in a fixed cell, 5 runs (16 atoms, 200 k-points, spin-polarised): from 2.8 min (3 steps) to 4.3 min (4 steps) on 16 vCPUs (Intel Xeon), summing to 16 min."]}}